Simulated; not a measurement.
{"formula": "C6H16O4SSn", "space_group": "P-1", "property": "Mössbauer parameters", "of": {"nucleus": "119Sn"}, "method": {"name": "r²SCAN+rVV10", "program": "dft", "known_error": "In our tests its isomer shifts missed 27 measured ones by 0.12 mm/s on average, and its splittings were typically a quarter off, and too large for tin(II)."}, "notes": ["The parameters are for atoms at rest. Velocities are for the γ ray of 23.87 keV. The splitting has the sign of eQVzz, for the excited level's tabulated quadrupole moment Q of −132 mb (Stone, IAEA, INDC(NDS)-0833, 2021).", "The isomer shift is against CaSnO₃ or SnO₂, from the density at the nucleus by a straight line that is fitted to the measured shifts of 27 sites. How well it ranks similar crystals hasn't been tested.", "Spin–orbit coupling is left out, which can move the gradients at and beside Sn. In our tests it moved some heavy elements' by next to nothing, and Bi's in Bi₂Se₃ by over half.", "The remaining notes are on the crystal's structure and ground state.", "The gap in r²SCAN+rVV10 is typically 20 to 30% too narrow, by our tests."], "structure": {"cell": {"a": 7.405, "b": 8.246, "c": 8.753, "alpha": 76.55, "beta": 89.25, "gamma": 88.69}, "sites": [["Sn", "2i", 0.0039, 0.2131, 0.4764], ["H", "2i", 0.0189, 0.8466, 0.8662], ["H", "2i", 0.025, 0.066, 0.8396], ["H", "2i", 0.2326, 0.4144, 0.0274], ["H", "2i", 0.2461, 0.7778, 0.3022], ["H", "2i", 0.25, 0.2232, 0.9664], ["H", "2i", 0.303, 0.6261, 0.4772], ["H", "2i", 0.2856, 0.1922, 0.2889], ["H", "2i", 0.2856, 0.3896, 0.3396], ["H", "2i", 0.3048, 0.9239, 0.9701], ["H", "2i", 0.342, 0.8417, 0.4658], ["H", "2i", 0.3588, 0.0537, 0.7831], ["H", "2i", 0.3458, 0.8343, 0.8077], ["H", "2i", 0.3636, 0.2073, 0.4777], ["H", "2i", 0.4506, 0.5445, 0.8142], ["H", "2i", 0.4633, 0.3585, 0.747], ["H", "2i", 0.4466, 0.6367, 0.0686], ["C", "2i", 0.0875, 0.9588, 0.8038], ["C", "2i", 0.2546, 0.7532, 0.4295], ["C", "2i", 0.262, 0.3584, 0.9281], ["C", "2i", 0.2681, 0.2563, 0.3841], ["C", "2i", 0.2866, 0.9424, 0.8434], ["C", "2i", 0.443, 0.4091, 0.8506], ["O", "2i", 0.062, 0.9795, 0.6384], ["O", "2i", 0.0916, 0.6104, 0.7552], ["O", "2i", 0.0866, 0.634, 0.1252], ["O", "2i", 0.122, 0.3603, 0.6559], ["S", "2i", 0.0805, 0.426, 0.7966]], "relaxed_in": "r²SCAN+rVV10", "starting_structure": "a measured one from the Crystallography Open Database"}, "values": {"sites": {"Sn": {"isomer_shift_mm_per_s": 1.36, "quadrupole_splitting_mm_per_s": 4.43, "Vzz_1e21_V_per_m2": -53.2, "asymmetry": 0.16, "Vzz_axis": "towards a neighbouring C"}}}, "ground_state": {"method": "r²SCAN+rVV10", "program": "dft", "energy_above_hull_meV_per_atom": 148, "magnetic_order": "none"}, "notes_on_the_results": {"notes": ["By Löwdin's projections, Sn's valence shell holds 1.04 s and 1.48 p electrons, of which the p orbital along the axis of Vzz holds 0.66 electrons, and the two across it 0.41 each on average. These counts move charge from anions to cations, so they compare only between sites with like neighbours, and to about 0.03 electron. In our tests such counts followed large changes of a gradient, but not always those of about 10%. In a few test crystals an s electron was worth about +3.6 mm/s of shift, and a p electron −0.4."]}, "run_times": {"this_property": ["r²SCAN+rVV10 single point with electric field gradients (56 atoms, 80 k-points): 19 s on 16 vCPUs (AMD EPYC).", "r²SCAN+rVV10 single point (56 atoms, 80 k-points): 33 s on 16 vCPUs (AMD EPYC).", "Together these used 14 vCPU-minutes."]}}